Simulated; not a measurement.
{"formula": "InNbO4", "space_group": "P2/c", "property": "point defect", "of": {"defect": "W on Nb's site"}, "method": {"name": "HSE06 supercell at one k-point, with the atoms relaxed from where r²SCAN left them after a search in PBEsol, and corrected for its size, with r²SCAN's changes of energy in a larger supercell of 240 atoms", "program": "VASP 6.6.1, with our DFT code for the band gap and the permittivities, and pydefect 0.10.1 for the correction", "known_error": "Twenty donors' levels were 0.13 eV from measured ones on average, but the eight deeper than 0.1 eV were 0.3 off and the worst 1.2; those tests had no larger supercell and no relaxation in the hybrid."}, "notes": ["Charges from +1 to −3 were calculated, in a supercell of 96 atoms whose images lie 11.3 Å apart. There, at one mean-value k-point, away from Γ, VASP relaxed 25 defect structures with PBEsol, and then, with r²SCAN, the best at each charge that the defect held. A relaxation stops, often at its first step in the second functional, once it is predicted to gain under 4 meV more in the first or 8 meV in the second, and that gain is counted. One that runs out of steps may have up to 50 meV left. The size correction (after Kumagai and Oba) uses a static permittivity of 16 to 26 by axis.", "Each charge's spin was chosen at a k-point that splits degenerate levels, and in PBEsol unless another came close there, so a higher one may be the true one. Only the nearest neighbours are listed, so longer bonds may be left out.", "The remaining notes are on the crystal's structure and ground state.", "In a wide-gap oxide of Ti, V, Nb, Ta, Mo or W, the gap in r²SCAN is typically 0 to 15% below the measured edge of absorption, by our tests."], "caution": "Some of these results are doubtful; see the notes after them.", "structure": {"cell": {"a": 4.858, "b": 5.798, "c": 5.153, "beta": 91.02}, "sites": [["In", "2e", 0, 0.1811, 0.25], ["Nb", "2f", 0.5, 0.6782, 0.25], ["O", "4g", 0.2403, 0.1188, 0.5985], ["O", "4g", 0.2851, 0.3974, 0.0615]], "relaxed_in": "r²SCAN", "starting_structure": "a measured one from the Crystallography Open Database"}, "values": {"host_band_gap_eV": 4.87, "stable_charges": [1, 0, -1, -2], "transition_levels": [{"charges": "+1/0", "above_valence_band_eV": 3.9, "below_conduction_band_eV": 0.97}, {"charges": "0/-1", "above_valence_band_eV": 4.47, "below_conduction_band_eV": 0.4}, {"charges": "-1/-2", "above_valence_band_eV": 4.74, "below_conduction_band_eV": 0.13}], "capture_of_a_carrier": {"charge_before": 0, "captures": "hole", "zero_phonon_line_eV": 3.9, "relaxation_energy_eV": 0.87, "mean_phonon_energy_meV": 89, "huang_rhys_factor": 9.8, "classical_barrier_to_nonradiative_capture_eV": 2.63, "emission_peak_if_radiative_eV": 3.03, "emission_width_at_300_K_eV": 0.68}}, "ground_state": {"method": "r²SCAN", "program": "our DFT code", "energy_above_hull_meV_per_atom": 0, "magnetic_order": "none"}, "notes_on_the_results": {"notes": ["VASP then relaxed the perfect cell and six of the defect's structures in HSE06, on the same lattice. The perfect cell's atoms moved by up to 0.02 Å, which gained 0.12 eV, and the defect's structures were given the same moves beforehand. The valence-band top is the perfect cell's highest level, moved by r²SCAN's step from its k-point to the true top. The gap of 4.87 eV is HSE06's by our DFT code on r²SCAN's structure, plus the 0.07 eV by which relaxing widened it at the cell's k-point.", "With r²SCAN, VASP also relaxed the states that are stable or nearly so in a larger supercell, of 240 atoms whose images lie 15.5 Å apart, and corrected them likewise. That changed their energies by 0.00 eV at +1, −0.01 eV at 0, −0.04 eV at −1 and +0.07 eV at −2. HSE06 wasn't run in that cell, and its energies at those charges are given the same changes. A still larger cell might move a level by up to as much again, either way.", "As the Fermi level rises through the gap, the defect's charge goes from +1 to 0, then −1, then −2. (+1/0) lies 3.90 eV above the valence-band top and 0.97 eV below the conduction-band bottom. (0/−1) lies 4.47 eV above the valence-band top and 0.40 eV below the conduction-band bottom. (−1/−2) lies 4.74 eV above the valence-band top and 0.13 eV below the conduction-band bottom.", "Counting from the valence-band top, the study from r²SCAN's energies, in HSE06's gap of 4.80 eV on r²SCAN's structure, has (+1/0) at 3.81 eV; (0/−1) unsettled at 4.66 eV; (−1/−2) at 4.79 eV. That study's energy at a charge of 0 isn't plain r²SCAN's, whose self-interaction tends to spread a carrier. The trapped electron's energy is taken from its orbital, as calculated in the same structure without that carrier.", "At a charge of +1, it has 6 O at 1.82 to 2.07 Å, where Nb had 6 O at 1.87 to 2.15 Å. At a charge of 0, with one unpaired electron and 84% of the atoms' spin on one W, it has 6 O at 1.89 to 2.11 Å, where Nb had 6 O at 1.87 to 2.15 Å. At a charge of −1, with two unpaired electrons and 83% of the atoms' spin on one W, it has 6 O at 1.94 to 2.10 Å, where Nb had 6 O at 1.87 to 2.15 Å. At a charge of −2, with one unpaired electron and 75% of the atoms' spin on one W, it has 6 O at 1.91 to 2.12 Å, where Nb had 6 O at 1.87 to 2.15 Å, and lies 0.3 Å off the site.", "The defect's own relaxation in HSE06 gained 0.01 eV at +1, 0.01 eV at 0, 0.14 eV at −1, 0.03 eV at −2 and 0.16 eV at −3. With self-interaction taken out, the study in r²SCAN traps an electron 1.00 eV from the conduction-band bottom, at a charge of 0. Methods can differ by half an eV or more on such a carrier, even on one structure.", "At a charge of 0 the defect can capture a hole from the valence-band top, which frees 3.90 eV. The atoms then move, by 1.5 amu^½ Å in mass-weighted distance, and give 0.87 eV to phonons, so the emission peaks at 3.03 eV. Of that relaxation, 0.31 eV is the correction for the cell's size, mostly for the ions' polarisation beyond it. The motion and its forces are only those within the cell. By the forces that set off that motion, the phonons' mean energy is 89 meV, and so the Huang–Rhys factor is 9.8. That makes the band 0.66 eV wide at half its height in the cold, and 0.68 eV at 300 K. The two states' parabolas cross 2.6 eV up, which is the classical barrier to capture without light. Any error in HSE06's gap passes into these energies. Stiff modes rule the phonons' mean energy, so the Huang–Rhys factor is a lower bound. In our one test, HSE06 put the emission of C in GaN 0.6 eV too low.", "Where W has a partly filled d or f shell, its levels are less sure, since its starting structures and spins come from semilocal functionals, and a hybrid too can misplace such a shell. That near the conduction-band bottom, and at so high a charge, (−1/−2) may not lie in the gap at all, given the error of the correction for the cell's size.", "In the study in r²SCAN, the last electron at a charge of −1 and −2 is bound hardly more deeply, if at all, than one that traps itself in the perfect crystal, which gains 0.21 eV with its self-interaction avoided. So it may belong or pass to the host, and those charges may not be stable. In such a compound of Nb, HSE06's gap may be too wide as well as too narrow, and the levels' depths err with it."]}, "run_times": {"this_property": ["Our DFT code, r²SCAN single point (12 atoms, 72 k-points): 4 s on 4 vCPUs (AMD EPYC 9R45).", "Our DFT code, HSE06 single point with band energies (12 atoms, 36 k-points, bands at 12 k-points): 70 s on 16 vCPUs (AMD EPYC).", "Our DFT code, r²SCAN single point with band energies (12 atoms, 128 k-points, bands at 4 k-points): 10 s on 4 vCPUs (AMD EPYC).", "Our DFT code, r²SCAN DFPT Γ-point phonons, permittivity and Born charges with their ground state (12 atoms, 72 k-points, further k-points of its own for the field's response): 79 s on 4 vCPUs (Intel Xeon Platinum 8375C).", "pydefect, finite-size charge corrections, 43 runs: 2 to 5 s each on 4 vCPUs, summing to 2.1 min.", "Its runs, timed or not, include those on the perfect crystal, and the semilocal search for the defect's structures."]}}